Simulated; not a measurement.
{"formula": "Tl2NiCl5", "space_group": "P4/mmm", "property": "refractive index and optical absorption", "method": {"name": "r²SCAN+U+rVV10 by independent particles, moved to HSE06's gap, without excitons, local fields, phonons or spin–orbit coupling", "program": "dft", "known_error": "We have no test on magnets, and in our tests on 54 other crystals with direct gaps over 1.2 eV, it missed the refractive index measured below the gap by 3% on average."}, "notes": ["HSE06 can hold up moments and open a false gap in a compound that is really a metal, as many with one d electron or a mixed valence are.", "The onsets share the error of HSE06's gap. In our tests on 44 magnetic insulators of 3d metals, HSE06 missed the measured gap, mostly an edge of absorption, by 0.7 eV on average, and was usually too wide.", "The remaining notes are on the crystal's structure and ground state.", "In our tests on five chlorides and bromides, the gap in r²SCAN with a U was up to 1.5 eV too narrow.", "r²SCAN+U+rVV10 can choose the wrong magnetic order, or give one to a crystal that really has none."], "caution": "Some of these results are doubtful; see the notes after them.", "structure": {"cell": {"a": 6.647, "c": 4.855}, "sites": [["Tl", "2e", 0, 0.5, 0.5], ["Ni", "1a", 0, 0, 0], ["Cl", "1b", 0, 0, 0.5], ["Cl", "4j", 0.2392, 0.2392, 0]], "relaxed_in": "r²SCAN+U+rVV10 (U = 2.4 eV on Ni)", "starting_structure": "a calculated one from the Alexandria database"}, "values": {"refractive_index_at_long_wavelengths": 2.23, "electronic_permittivity": 4.99, "refractive_index_at_589_nm": 2.21, "refractive_index_at_589_nm_by_polarisation": {"across c": 2.28, "along c": 2.18}, "birefringence_at_long_wavelengths": 0.254, "birefringence_at_589_nm": 0.57, "abbe_number": null, "onset_of_direct_absorption_at_1_per_μm_eV": 1.55, "onset_above_band_gap_eV": 0.44, "onset_of_direct_absorption_at_10_per_μm_eV": 1.71, "direct_absorption_at_589_nm_per_μm": 12, "efficiency_of_an_ideal_solar_cell_0.5_μm_thick_by_direct_absorption_percent": 21.9}, "ground_state": {"method": "r²SCAN+U+rVV10", "program": "dft", "energy_above_hull_meV_per_atom": 153, "magnetic_order": "antiferromagnetic"}, "notes_on_the_results": {"notes": ["Every transition is moved up by 0.80 eV, which makes the least direct gap 1.11 eV, as in HSE06. That is also its band gap.", "The transition across r²SCAN+U+rVV10's least direct gap is forbidden or nearly so: its Kane energy 2|p|²/m is under 0.01 eV. The first transition at that point whose mean Kane energy is 1 eV or more lies 2.62 eV higher.", "Direct absorption that is under 1 per μm, but can still matter in a thick piece, begins at the least direct gap of 1.11 eV.", "Some polarisation reaches 1 per μm at 1.53 eV, and at 3.25 eV all of them do, a spread of 1.72 eV. By axis, it is first reached at 1.55 eV across c and 3.25 eV along c.", "Up to 8 eV, the mean ε₂, smoothed by 0.1 eV, has peaks of 3.1 at 1.8 eV, 5.3 at 3.8 eV and 6.2 at 6.9 eV.", "Light of 589 nm lies above the direct gap, so the index there is the real part of a complex one, which we haven't tested and which can change fast with the wavelength. The mean index doesn't rise from 656 nm to 486, where it is 2.29 and 1.98, so it has no Abbe number.", "Sunlight (AM1.5G) offers 44.0 mA/cm² above the band gap of 1.11 eV, of which a film 500 nm thick on a mirror, with no reflection at its front, absorbs 29.5. With only the radiative loss of a perfect absorber with that gap, a film's efficiency would be 21.9%. That is as uncertain as the absorption near the edge.", "The shift exceeds the gap that it corrects, so the strength of the absorption near the edge is uncertain. Where that absorption is strong, the index is uncertain too, even at long wavelengths. In a magnet one shift for all transitions is crude, and those within an ion's own shell, which colour many such crystals, are missing. If p, d or f levels of Tl form a band edge, spin–orbit coupling mixes them, which can brighten a weak or forbidden transition, though not one that parity forbids, and can shrink the spread between polarisations.", "The order of its spins splits polarisations that the given structure makes alike, so the spread of the onsets is unsure, and the birefringence may owe something to that order."]}, "run_times": {"this_property": ["HSE06 single point with band energies (16 atoms, 36 k-points, bands at 5 k-points, spin-polarised): 58 s on 16 vCPUs (Intel Xeon).", "r²SCAN+U+rVV10 single point with independent-particle optics (16 atoms, 96 k-points, 24-point k-mesh for the optics, 166 bands, k·p interpolation between the k-points, spin-polarised): 50 s on 16 vCPUs (Intel Xeon).", "r²SCAN+U+rVV10 single point with independent-particle optics (16 atoms, 96 k-points, 1 k-point for the optics, 31 empty bands, spin-polarised): 45 s on 16 vCPUs (Intel Xeon).", "Together these used 41 vCPU-minutes."]}}